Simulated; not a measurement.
{"formula": "IrBiP", "space_group": "P2_1/c", "property": "refractive index and optical absorption", "method": {"name": "r²SCAN by independent particles, moved to HSE06's gap, without excitons, local fields, phonons or spin–orbit coupling", "program": "dft", "known_error": "In our tests on 54 crystals with direct gaps over 1.2 eV, it missed the refractive index measured below the gap by 3% on average, while Abbe numbers were about a quarter too high, and absorption near the edge was often only half the measured."}, "notes": ["If p, d or f levels of Ir and Bi form a band edge, spin–orbit coupling mixes them, which can brighten a weak or forbidden transition, though not one that parity forbids.", "The onsets share the error of HSE06's gap. In our tests on nine compounds of Pd, Pt or Ir without moments, none an oxide, fluoride or chloride, HSE06 missed the measured gap by 0.3 eV on average, either way.", "Coordinates of k are in the reciprocal axes of the conventional cell.", "The remaining notes are on the crystal's structure and ground state.", "Without spin–orbit coupling, the gap in r²SCAN of a compound of Pb, Bi or Po can be far wider than the real one, as it is in PbTe and Bi₂Te₃."], "caution": "Some of these results are doubtful; see the notes after them.", "values": {"refractive_index_at_long_wavelengths": 5.03, "electronic_permittivity": 25.3, "refractive_index_at_589_nm": 4.77, "refractive_index_at_589_nm_by_polarisation": {"along b": 4.17, "at 55° from a": 4.99, "at 33° from c": 5.12}, "birefringence_at_long_wavelengths": 0.797, "birefringence_at_589_nm": 0.951, "abbe_number": null, "onset_of_direct_absorption_at_1_per_μm_eV": 0.69, "onset_above_band_gap_eV": 0.26, "onset_of_direct_absorption_at_10_per_μm_eV": 1.02, "direct_absorption_at_589_nm_per_μm": 43, "efficiency_of_an_ideal_solar_cell_0.5_μm_thick_by_direct_absorption_percent": 10.0}, "structure": {"cell": {"a": 6.415, "b": 6.31, "c": 6.387, "beta": 112.63}, "sites": [["Ir", "4e", 0.1953, 0.0253, 0.2001], ["Bi", "4e", 0.3444, 0.6243, 0.1426], ["P", "4e", 0.1435, 0.14, 0.8321]], "relaxed_in": "r²SCAN", "starting_structure": "a calculated one from the Open Quantum Materials Database"}, "ground_state": {"method": "r²SCAN", "program": "dft", "energy_above_hull_meV_per_atom": 9, "magnetic_order": "none"}, "notes_on_the_results": {"notes": ["Every transition is moved up by 0.22 eV, which makes the least direct gap 0.63 eV, as in HSE06. The band gap in HSE06 is 0.43 eV, and without phonons nothing is absorbed between the two.", "The transition across r²SCAN's least direct gap, at a point near k = (0.57, 0.45, −0.4), is weak: its Kane energy 2|p|²/m is 0.29 eV, as a mean over polarisations. The first transition at that point whose mean Kane energy is 1 eV or more lies 0.13 eV higher.", "The polarisations' onsets lie close together: their spread, from where one reaches 1 per μm to where all do, is 0.07 eV.", "Up to 8 eV, the mean ε₂, smoothed, has a peak of 24 at 3.1 eV.", "Light of 589 nm lies above the direct gap, so the index there is the real part of a complex one, which we haven't tested and which can change fast with the wavelength. The mean index doesn't rise from 656 nm to 486, where it is 4.80 and 4.60, so it has no Abbe number.", "Sunlight (AM1.5G) offers 66.8 mA/cm² above the band gap of 0.43 eV, of which a film 500 nm thick on a mirror, with no reflection at its front, absorbs 60.3 by direct transitions. With only the radiative loss of a perfect absorber with that gap, a film's efficiency would be 10.0%.", "Spin–orbit coupling, which is left out, narrows the least direct gap by 0.12 eV, and may move the onsets by as much."]}, "run_times": {"this_property": ["HSE06 single point with band energies, 3 runs (12 atoms, 72 k-points): from 47 s (bands at 7 k-points) to 58 s (bands at 15 k-points) on 16 vCPUs (AMD EPYC), summing to 2.7 min.", "r²SCAN single point with independent-particle optics, 2 runs (12 atoms, 150 k-points): 30 s (1 k-point for the optics, 35 empty bands) and 16 min (67 empty bands) on 4 vCPUs (AMD EPYC).", "Together these used 1.8 vCPU-hours."]}}